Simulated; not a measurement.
{"formula": "MnAu12Zn3", "space_group": "P-6m2", "property": "Mössbauer parameters", "of": {"nucleus": "197Au"}, "method": {"name": "r²SCAN", "program": "dft", "known_error": "Those of linear gold(I) were 11 to 38% too small, and those of square-planar gold(III) up to 1.9 mm/s off, most of all where the measured one is near zero. These runs use the DFT code's usual PAW data, as the ground state did."}, "notes": ["The hyperfine field rests on the calculated magnetic order, leaves out its orbital and dipolar parts, which can be as large, and isn't given as a value. It has hardly been tested at this nucleus, and may be several times off.", "Spin–orbit coupling is left out, which can move the gradients at and beside Au. In our tests it moved some heavy elements' by next to nothing, and Bi's in Bi₂Se₃ by over half.", "The gradients are those of the magnetic state, whose order, uneven filling of the orbitals or slight distortion can give a site a gradient or an asymmetry that the structure's symmetry forbids.", "Where the asymmetry is near 1, the signs and Vzz's axis say little.", "A range runs over a site's atoms, which the magnetic state makes differ.", "The remaining notes are on the crystal's structure and ground state.", "r²SCAN can give a metal moments that are too large, or that the real one lacks, and can choose the wrong order."], "caution": "Some of these results are doubtful; see the notes after them.", "values": {"sites": {"Au1": {"isomer_shift_mm_per_s": null, "quadrupole_splitting_mm_per_s": {"from": 0.59, "to": 0.64}, "Vzz_1e21_V_per_m2": {"from": 4.95, "to": 5.23}, "asymmetry": {"from": 0.88, "to": 0.96}, "Vzz_axis": "at right angles to c (towards a neighbouring Mn)", "contact_hyperfine_field_T": null}, "Au2": {"isomer_shift_mm_per_s": null, "quadrupole_splitting_mm_per_s": 0.75, "Vzz_1e21_V_per_m2": {"from": 6.19, "to": 6.41}, "asymmetry": {"from": 0.86, "to": 0.93}, "Vzz_axis": "at right angles to c (towards a neighbouring Zn)", "contact_hyperfine_field_T": null}, "Au3": {"isomer_shift_mm_per_s": null, "quadrupole_splitting_mm_per_s": -0.96, "Vzz_1e21_V_per_m2": -8.96, "asymmetry": 0.27, "contact_hyperfine_field_T": null}}}, "structure": {"cell": {"a": 5.74, "c": 9.381}, "sites": [["Mn", "1a", 0, 0, 0], ["Au", "3j", 0.5024, 0.4976, 0], ["Au", "3k", 0.8305, 0.1695, 0.5], ["Au", "6n", 0.1668, 0.8332, 0.2508], ["Zn", "1d", "1/3", "2/3", 0.5], ["Zn", "2i", "2/3", "1/3", 0.2488]], "relaxed_in": "r²SCAN", "starting_structure": "a calculated one, made by putting other elements into a structure from the Materials Project or the Crystallography Open Database and relaxing it with the learned potential PET-OMat"}, "ground_state": {"method": "r²SCAN", "program": "dft", "energy_above_hull_meV_per_atom": 29, "magnetic_order": "antiferromagnetic"}, "notes_on_the_results": {"notes": ["The parameters are for atoms at rest. Velocities are for the γ ray of 77.3 keV. The splitting has the sign of eQVzz, for the ground level's tabulated quadrupole moment Q of +547 mb (Stone, IAEA, INDC(NDS)-0833, 2021). A site's number counts its element's sites in the structure's order.", "At Au1 the isomer shift comes out as +0.60 to +0.64 mm/s.", "At Au1, a coarser mesh of k-points changes the quadrupole splitting by 0.11 mm/s.", "At Au1 the calculation gives a contact hyperfine field of size 0.0 to 36.6 T.", "At Au2 the isomer shift comes out as +0.12 mm/s.", "At Au2, a coarser mesh of k-points changes the quadrupole splitting by 0.08 mm/s.", "At Au2 the calculation gives a contact hyperfine field of size 2.1 to 11.5 T.", "At Au3 the isomer shift comes out as +0.50 to +0.52 mm/s.", "At Au3, a coarser mesh of k-points changes the quadrupole splitting by 0.12 mm/s.", "At Au3 the calculation gives a contact hyperfine field of size 19.4 to 27.5 T.", "By Löwdin's projections in the DFT code, Au1's d orbitals hold 9.76 electrons, and dxy + dx²−y² − (dxz + dyz)/2 − dz² is +0.02, with z along the axis of Vzz; Au2's d orbitals hold 9.77 electrons, and dxy + dx²−y² − (dxz + dyz)/2 − dz² is 0.00, with z along the axis of Vzz; Au3's d orbitals hold 9.77 electrons, and dxy + dx²−y² − (dxz + dyz)/2 − dz² is +0.01, with z along the axis of Vzz. These counts move charge from anions to cations, so they compare only between sites with like neighbours, and to about 0.03 electron. A positive imbalance makes Vzz more positive, but uneven p orbitals, which aren't counted, often outweigh it.", "The isomer shift is against a source in Pt, from the density at the nucleus by a straight line that is fitted to the measured shifts of 12 sites. It misses those by nearly a fifth of their range, so the shift isn't given as a value.", "The remaining notes are on the crystal's structure and ground state.", "A non-collinear magnetic order, of which none was calculated, is likely to be lower.", "In its magnetic order, a distortion strains the crystal by up to 0.2%, which is averaged out in the structure that is given."]}, "run_times": {"this_property": ["r²SCAN single point with electric field gradients (32 atoms, 180 k-points, spin-polarised): 4.0 min on 16 vCPUs (Intel Xeon).", "r²SCAN single point with electric field gradients on a coarser k-mesh as a check (32 atoms, 90 k-points, spin-polarised): 65 s on 16 vCPUs (Intel Xeon).", "r²SCAN single point (32 atoms, 168 k-points, spin-polarised): 14 min on 16 vCPUs (Intel Xeon).", "Together these used 5.2 vCPU-hours."]}}